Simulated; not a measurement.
{"formula": "Pd9AgAl2", "space_group": "P4/mmm", "property": "electric field gradients and quadrupole couplings", "method": {"name": "r²SCAN", "program": "our DFT code", "known_error": "In our tests on 74 crystals, 83 quadrupole couplings of various elements lay typically 10% from the measured ones, and within 25% four times in five, though small ones can be far off."}, "notes": ["The gradients are for atoms at rest. Vzz is the tensor's principal value of largest size. A coupling is the size of eQVzz/h, for the isotope's tabulated quadrupole moment Q (Stone, IAEA, INDC(NDS)-0833, 2021). A site's number counts its element's sites in the structure's order."], "caution": "Some of these results are doubtful; see the notes after them.", "structure": {"cell": {"a": 3.936, "c": 11.482}, "sites": [["Pd", "1a", 0, 0, 0], ["Pd", "2e", 0, 0.5, 0.5], ["Pd", "2g", 0, 0, 0.3372], ["Pd", "4i", 0, 0.5, 0.1755], ["Ag", "1c", 0.5, 0.5, 0], ["Al", "2h", 0.5, 0.5, 0.3348]], "relaxed_in": "r²SCAN", "starting_structure": "a calculated one from the Alexandria database"}, "values": {"sites": {"Pd1": {"Vzz_1e21_V_per_m2": 1.64, "asymmetry": 0.0, "isotope": "105Pd", "quadrupole_coupling_size_MHz": 26.1, "highest_NQR_line_MHz": 7.84}, "Pd2": {"Vzz_1e21_V_per_m2": -5.82, "asymmetry": 0.47, "isotope": "105Pd", "quadrupole_coupling_size_MHz": 92.9, "highest_NQR_line_MHz": 26.8}, "Pd3": {"Vzz_1e21_V_per_m2": -2.92, "asymmetry": 0.0, "isotope": "105Pd", "quadrupole_coupling_size_MHz": 46.6, "highest_NQR_line_MHz": 14.0}, "Pd4": {"Vzz_1e21_V_per_m2": -2.49, "asymmetry": 0.43, "isotope": "105Pd", "quadrupole_coupling_size_MHz": 39.7, "highest_NQR_line_MHz": 11.5}, "Ag": {"Vzz_1e21_V_per_m2": 1.07, "asymmetry": 0.0}, "Al": {"Vzz_1e21_V_per_m2": -0.24, "asymmetry": 0.0, "Vzz_axis": "along c", "isotope": "27Al", "quadrupole_coupling_size_MHz": 0.853, "highest_NQR_line_MHz": 0.256}}}, "ground_state": {"method": "r²SCAN", "program": "our DFT code", "energy_above_hull_meV_per_atom": 47, "magnetic_order": "none"}, "notes_on_the_results": {"notes": ["By Löwdin's projections, Al's p orbital along the axis of Vzz holds 0.70 electrons, and the two across it 0.68 each on average. These counts move charge from anions to cations, so they compare only between sites with like neighbours, and to about 0.03 electron. In our tests an imbalance of under 0.2 electron followed the gradient poorly.", "The gradient at Pd1, Pd2, Pd3 and Pd4 is what is left of large parts that cancel. In our repeats of gradients over 0.3 × 10²¹ V/m² that passed our other checks, our DFT code's and VASP's sizes differed by over a quarter at 3 of 36 sites of Pd and 12 of 55 of Pt.", "At Pd1, Pd2, Pd3, Pd4 and Ag, a coarser mesh of k-points may change the gradient by up to a quarter, or by 0.04 × 10²¹ V/m² where it is small."]}, "run_times": {"this_property": ["Our DFT code, r²SCAN single point with electric field gradients (12 atoms, 1,024 k-points): 12 s on 16 vCPUs (AMD EPYC).", "Our DFT code, r²SCAN single point with electric field gradients (12 atoms, 486 k-points): 43 s on 4 vCPUs (Intel Xeon).", "Our DFT code, r²SCAN single point (12 atoms, 486 k-points): 64 s on 4 vCPUs (Intel Xeon).", "Together these used 10 vCPU-minutes."]}}